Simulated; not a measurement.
{"material": "amorphous SiO₂/largely crystalline HfO₂ with an oxide layer of 75% La and 25% Zr", "family": "dipole layers between amorphous silica and largely crystalline hafnia", "design": {"dopant": "La", "codopant": "Zr", "share": 25}, "added_cations_1e14_per_cm2": {"La": 5.44, "Zr": 1.81}, "method": "Learned potentials made this structure. NEP89 quenched the two films, and PET-MAD relaxed them, and then, with every mass set to 25 u, melted the middle of the stack at 5000 K, held it at 3200 K for 4.5 ps, cooled it to 1400 K in 9 ps and then to 100 K, and relaxed it. r²SCAN at 500 eV (PAW, Γ point, dipole correction) then relaxed it for up to 12 steps, towards 0.12 eV/Å. Atoms tagged 0 stayed where the potentials put them, and those tagged 2 moved as one body. The undoped stacks' and crystalline oxides' values were calculated beforehand in the DFT code, with the same PAW files. A threshold shift is the vacuum step of a blank, which is the same stack with a layer of HfO₂, less this stack's.", "check_against_measurements": "This method missed its check: for six elements, differences between mean shifts were 0.32 V off, where 0.25 was allowed and predicting no change gives 0.44. That supports a large change's direction, and not its size. The other quantities are unchecked. No measured shift was compared for Zr.", "limits": "There is no silicon channel, gate metal or fixed charge, and the layer was put at the interface by hand. The potentials have no explicit long-range electrostatics. PET-MAD's energies favour large dipoles more than r²SCAN's do, so it probably exaggerates differences between layers. The slab's free faces can set its gap. The melt's height is fixed by an assumed volume for each oxide, which the added thickness mostly repeats.", "note": "This is one small glass. Its step scatters from glass to glass by 0.6 to 1.2 V, depending on the layer, so only the mean of many is a prediction. A state's shares are as the DFT code divides it among the atoms, and another division would give other shares.", "zero_of_the_shifts": "The blank only adds HfO₂ to HfO₂, which should shift nothing, yet its vacuum step lies 0.26 ± 0.05 V from that of the stack with no layer, for an unknown cause. So the zero of these shifts is unsure by about that much, and those from the blank were mostly more negative than the measured ones.", "threshold_shift_of_all_cells_V": {"mean": -0.582, "standard_error": 0.071, "cells": 128, "mean_from_the_stack_with_no_layer": -0.317}, "r2SCAN": {"vacuum_step_hafnia_less_silica_eV": -1.133, "slab_gap_eV": 4.0, "highest_filled_state_shares": {"O": 0.95, "Si": 0.0, "Hf": 0.04, "La": 0.01, "Zr": 0.0}, "lowest_empty_state_shares": {"O": 0.38, "Si": 0.0, "Hf": 0.61, "La": 0.0, "Zr": 0.0}, "threshold_shift_V": -0.811, "largest_force_left_eV_per_angstrom": 0.65, "dopants": {"La": {"effective_coordination_number": 4.61, "oxygen_bond_angstrom": 2.38, "share_of_its_oxygens_on_Si": 0.36, "share_of_its_oxygens_on_Hf": 0.59}, "Zr": {"effective_coordination_number": 4.47, "oxygen_bond_angstrom": 2.041, "share_of_its_oxygens_on_Si": 0.5, "share_of_its_oxygens_on_Hf": 0.12}}, "Si_O_Si_bridges": 41, "oxygens_on_one_Si": 14, "O_O_bonds": 0}, "structure_from_the_learned_potentials": {"cell_angstrom": [10.5, 10.5, 30.0], "elements": "O O O O O Si Si O Si Si Si Si O O O O O O Si O O O Si O Si Si O Si Si O O O O O O Si O O O O Si O O O O Si Si Si O O O Si Si Si O O O O O O O Si O O O Si O O Si Si O O Hf Hf O Hf Hf O Hf O O O O O Hf O O O O Hf O O Hf Hf Hf Hf Hf O Hf O O Hf Hf O O O O O O O O Hf O O Hf O Hf O O O O O Hf O O Hf O O O O O Hf O O O O Hf O Hf O O O Hf O O O La O La O Zr O O O O La O Zr O La La La O O O", "tags": "111000101010110100111100010011000101110011101011010100111101110001110000212121122211121111122121111122212111222222222221211111122122211121121222111111111111111111111", "positions_angstrom": [[7.086, 0.464, 10.054], [1.01, 8.007, 9.65], [9.35, 9.994, 10.758], [3.056, 2.138, 5.527], [9.836, 2.84, 7.82], [6.588, 8.017, 8.776], [8.852, 9.796, 12.294], [6.633, 6.939, 7.572], [2.608, 8.209, 9.485], [5.746, 5.693, 7.084], [8.263, 3.166, 17.169], [9.728, 3.36, 6.265], [9.935, 10.028, 13.426], [1.72, 3.699, 16.391], [7.892, 8.933, 8.622], [3.04, 2.588, 11.056], [4.562, 0.267, 6.694], [6.863, 2.815, 7.76], [7.946, 7.065, 11.277], [1.08, 3.79, 13.716], [7.56, 0.246, 12.601], [6.688, 7.36, 10.267], [1.737, 2.535, 6.36], [1.404, 1.349, 7.437], [3.181, 6.99, 6.94], [0.336, 6.558, 10.063], [0.522, 5.616, 8.769], [4.098, 9.515, 7.561], [10.294, 10.438, 14.982], [3.334, 8.069, 10.929], [2.936, 9.624, 8.712], [5.341, 8.984, 8.45], [10.031, 4.957, 6.39], [1.04, 1.575, 12.472], [1.696, 6.51, 6.538], [1.88, 1.39, 11.121], [2.753, 0.033, 11.346], [4.747, 3.976, 12.537], [3.284, 7.019, 8.574], [5.412, 4.876, 8.446], [4.61, 2.818, 11.432], [0.822, 1.524, 9.883], [7.408, 6.307, 15.022], [1.871, 3.975, 7.129], [5.028, 4.135, 15.537], [6.883, 3.196, 6.165], [8.131, 5.471, 13.816], [1.438, 2.224, 13.918], [3.531, 8.483, 6.438], [9.69, 5.75, 13.951], [0.426, 2.668, 5.405], [3.679, 9.32, 11.936], [5.512, 3.273, 8.56], [0.095, 1.511, 8.392], [8.196, 8.31, 12.318], [7.724, 3.913, 13.753], [9.25, 6.755, 10.397], [3.597, 8.776, 13.428], [6.562, 4.777, 6.035], [5.295, 9.639, 11.636], [0.303, 6.677, 16.434], [8.445, 10.227, 9.409], [9.449, 0.382, 8.294], [4.343, 6.039, 6.36], [8.344, 2.953, 5.557], [6.347, 0.369, 11.526], [5.481, 2.991, 10.105], [7.458, 5.979, 12.363], [0.892, 5.282, 7.23], [4.426, 1.811, 6.318], [4.299, 2.592, 7.741], [5.72, 2.302, 5.47], [7.369, 1.811, 24.165], [0.129, 3.062, 20.559], [2.116, 0.668, 24.585], [9.195, 0.273, 19.374], [3.868, 1.818, 24.165], [3.503, 1.313, 19.748], [0.538, 2.463, 17.362], [2.113, 5.921, 24.593], [0.366, 3.071, 22.586], [9.116, 8.361, 24.534], [7.358, 9.978, 18.956], [6.816, 9.046, 15.586], [4.069, 3.139, 20.412], [5.621, 0.667, 24.588], [3.308, 6.796, 18.437], [2.202, 6.79, 20.827], [8.82, 1.896, 20.495], [7.387, 3.401, 20.417], [9.04, 1.822, 17.79], [0.364, 5.596, 22.778], [3.864, 7.071, 24.162], [2.048, 10.484, 19.113], [9.117, 9.729, 23.056], [2.012, 5.494, 19.262], [7.285, 8.047, 20.16], [5.654, 4.346, 20.948], [0.213, 7.924, 20.448], [4.627, 7.199, 15.957], [9.114, 5.919, 24.595], [0.365, 1.814, 24.166], [5.618, 9.732, 23.06], [5.915, 1.983, 20.119], [5.616, 5.923, 24.592], [0.64, 3.873, 18.799], [8.917, 7.108, 20.617], [2.12, 4.003, 20.892], [7.369, 0.346, 22.767], [5.616, 3.11, 24.54], [9.117, 3.106, 24.548], [2.115, 9.735, 23.056], [2.113, 8.362, 24.528], [0.365, 8.322, 22.576], [7.367, 7.068, 24.165], [0.365, 0.349, 22.77], [9.116, 4.478, 23.073], [7.376, 3.069, 22.586], [5.612, 8.364, 24.534], [5.637, 1.219, 14.74], [3.867, 8.323, 22.576], [5.542, 9.431, 20.887], [0.506, 5.066, 15.336], [7.406, 7.329, 18.227], [3.784, 4.1, 18.703], [5.362, 0.235, 19.338], [9.556, 3.887, 16.483], [7.371, 8.318, 22.578], [3.865, 5.596, 22.779], [2.151, 6.092, 14.672], [3.87, 0.349, 22.772], [5.616, 4.484, 23.07], [2.118, 3.109, 24.54], [0.772, 9.338, 15.561], [9.138, 4.349, 20.945], [0.455, 6.606, 19.002], [0.364, 7.07, 24.162], [0.22, 9.391, 18.816], [3.819, 7.964, 20.386], [9.115, 0.662, 24.586], [2.058, 9.438, 20.872], [7.368, 5.595, 22.779], [2.113, 4.482, 23.069], [3.868, 3.071, 22.583], [5.536, 6.985, 20.06], [1.109, 5.922, 11.286], [5.73, 7.828, 14.15], [1.972, 1.03, 17.329], [2.397, 7.833, 16.174], [0.58, 1.389, 19.497], [6.873, 0.464, 16.05], [5.438, 0.762, 17.416], [7.268, 2.598, 16.054], [5.487, 1.623, 12.098], [7.492, 3.917, 18.394], [5.457, 5.967, 17.687], [2.956, 2.027, 14.352], [5.979, 3.137, 14.207], [3.779, 9.376, 18.823], [2.602, 5.274, 12.703], [8.838, 7.839, 16.528], [3.785, 2.382, 16.5], [0.377, 1.502, 15.01], [8.954, 10.42, 15.889], [9.192, 9.592, 20.938]]}, "structure_after_r2SCAN": {"cell_angstrom": [10.5, 10.5, 30.0], "elements": "O O O O O Si Si O Si Si Si Si O O O O O O Si O O O Si O Si Si O Si Si O O O O O O Si O O O O Si O O O O Si Si Si O O O Si Si Si O O O O O O O Si O O O Si O O Si Si O O Hf Hf O Hf Hf O Hf O O O O O Hf O O O O Hf O O Hf Hf Hf Hf Hf O Hf O O Hf Hf O O O O O O O O Hf O O Hf O Hf O O O O O Hf O O Hf O O O O O Hf O O O O Hf O Hf O O O Hf O O O La O La O Zr O O O O La O Zr O La La La O O O", "tags": "111000101010110100111100010011000101110011101011010100111101110001110000212121122211121111122121111122212111222222222221211111122122211121121222111111111111111111111", "positions_angstrom": [[7.046, 0.469, 10.026], [0.972, 8.002, 9.626], [9.295, 9.996, 10.78], [3.056, 2.138, 5.527], [9.836, 2.84, 7.82], [6.588, 8.017, 8.776], [8.791, 9.765, 12.311], [6.633, 6.939, 7.572], [2.565, 8.201, 9.462], [5.746, 5.693, 7.084], [7.659, 3.6, 17.166], [9.728, 3.36, 6.265], [9.785, 10.204, 13.471], [1.22, 4.036, 16.379], [7.892, 8.933, 8.622], [3.101, 2.357, 10.717], [4.562, 0.267, 6.694], [6.863, 2.815, 7.76], [7.925, 7.021, 11.284], [1.404, 4.039, 13.694], [7.397, 0.059, 12.573], [6.691, 7.422, 10.274], [1.737, 2.535, 6.36], [1.404, 1.349, 7.437], [3.181, 6.99, 6.94], [0.323, 6.539, 10.076], [0.522, 5.616, 8.769], [4.098, 9.515, 7.561], [10.062, 10.832, 14.992], [3.272, 7.998, 10.922], [2.936, 9.624, 8.712], [5.341, 8.984, 8.45], [10.031, 4.957, 6.39], [1.158, 1.776, 12.445], [1.696, 6.51, 6.538], [1.854, 1.362, 11.071], [2.548, -0.092, 11.376], [4.426, 3.887, 12.46], [3.284, 7.019, 8.574], [5.412, 4.876, 8.446], [4.542, 2.767, 11.32], [0.736, 1.488, 9.896], [7.018, 6.371, 14.858], [1.871, 3.975, 7.129], [4.443, 4.25, 15.362], [6.883, 3.196, 6.165], [7.687, 5.383, 13.756], [1.533, 2.436, 13.891], [3.531, 8.483, 6.438], [9.29, 5.48, 13.821], [0.426, 2.668, 5.405], [3.594, 9.281, 11.905], [5.512, 3.273, 8.56], [0.095, 1.511, 8.392], [8.303, 8.211, 12.365], [7.132, 3.868, 13.732], [9.235, 6.698, 10.406], [3.542, 8.712, 13.396], [6.562, 4.777, 6.035], [5.162, 9.642, 11.531], [0.153, 6.834, 16.344], [8.429, 10.233, 9.406], [9.449, 0.382, 8.294], [4.343, 6.039, 6.36], [8.344, 2.953, 5.557], [6.255, 0.341, 11.466], [5.553, 3.02, 10.11], [7.254, 5.923, 12.227], [0.892, 5.282, 7.23], [4.426, 1.811, 6.318], [4.299, 2.592, 7.741], [5.72, 2.302, 5.47], [6.737, 2.29, 24.16], [-0.472, 3.554, 20.536], [1.484, 1.146, 24.58], [8.594, 0.787, 19.442], [3.236, 2.297, 24.16], [2.906, 1.787, 19.691], [-0.082, 2.887, 17.272], [1.481, 6.4, 24.588], [-0.266, 3.55, 22.581], [8.484, 8.84, 24.529], [6.79, 10.548, 18.875], [7.004, 9.243, 15.991], [3.447, 3.608, 20.411], [4.989, 1.146, 24.583], [2.759, 7.252, 18.413], [1.545, 7.247, 20.742], [8.202, 2.368, 20.592], [6.782, 3.857, 20.404], [8.407, 2.316, 17.933], [-0.269, 6.075, 22.773], [3.232, 7.55, 24.157], [1.435, 10.943, 19.101], [8.484, 10.208, 23.051], [1.385, 5.977, 19.142], [6.775, 8.543, 20.279], [5.041, 4.803, 20.939], [-0.377, 8.378, 20.495], [4.467, 7.692, 16.052], [8.482, 6.398, 24.59], [-0.267, 2.293, 24.16], [4.985, 10.211, 23.055], [5.294, 2.499, 19.964], [4.984, 6.402, 24.587], [0.058, 4.295, 18.739], [8.381, 7.545, 20.795], [1.489, 4.513, 20.864], [6.736, 0.825, 22.762], [4.983, 3.588, 24.535], [8.485, 3.585, 24.543], [1.483, 10.214, 23.051], [1.481, 8.841, 24.523], [-0.267, 8.801, 22.57], [6.734, 7.547, 24.16], [-0.267, 0.828, 22.765], [8.484, 4.957, 23.068], [6.743, 3.548, 22.581], [4.98, 8.842, 24.529], [5.737, 0.999, 14.693], [3.235, 8.802, 22.571], [4.96, 9.944, 20.882], [0.319, 5.327, 15.057], [7.023, 7.767, 18.446], [3.16, 4.579, 18.719], [4.761, 0.691, 19.275], [8.972, 4.185, 16.378], [6.739, 8.797, 22.573], [3.233, 6.074, 22.774], [1.819, 6.523, 14.442], [3.237, 0.828, 22.767], [4.984, 4.962, 23.065], [1.486, 3.588, 24.535], [0.373, 9.655, 15.762], [8.521, 4.822, 20.925], [-0.222, 7.125, 18.922], [-0.268, 7.549, 24.157], [-0.446, 9.824, 18.841], [3.202, 8.43, 20.369], [8.483, 1.141, 24.581], [1.434, 9.889, 20.879], [6.736, 6.074, 22.774], [1.481, 4.961, 23.064], [3.236, 3.55, 22.578], [4.965, 7.503, 20.124], [1.145, 5.926, 11.278], [5.858, 8.329, 14.36], [1.354, 1.476, 17.372], [2.204, 8.192, 15.933], [-0.016, 1.805, 19.624], [6.665, 0.696, 16.332], [4.829, 1.002, 17.328], [6.567, 2.899, 16.235], [5.393, 1.588, 12.056], [6.933, 4.46, 18.372], [5.123, 6.51, 17.87], [2.94, 1.984, 14.55], [5.452, 3.034, 14.261], [3.155, 9.823, 18.846], [2.858, 5.79, 12.65], [8.976, 8.189, 17.042], [3.326, 2.87, 16.768], [0.281, 1.825, 14.845], [8.762, 11.18, 15.89], [8.483, 10.02, 20.944]]}, "run_times": ["melt and quench of 2 cells with the learned potential PET-MAD, 64 runs (165 atoms): 2,070 to 5,464 s each on 4 vCPUs (AMD EPYC, Intel Xeon).", "r²SCAN relaxation, 128 runs (165 atoms): 116 to 907 s each on 16 vCPUs (AMD EPYC, Intel Xeon).", "HSE06 single point, 4 runs (165 atoms): 551 to 879 s each on 16 vCPUs (AMD EPYC, Intel Xeon)."]}